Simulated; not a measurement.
{"formula": "Ti3NbSe8", "space_group": "R-3m", "property": "electric field gradients and quadrupole couplings", "method": {"name": "r²SCAN+rVV10", "program": "dft", "known_error": "In our tests on 74 crystals, 83 quadrupole couplings of various elements lay typically 10% from the measured ones, and within 25% four times in five, though small ones can be far off."}, "notes": ["The gradients are for atoms at rest. Vzz is the tensor's principal value of largest size. A coupling is the size of eQVzz/h, for the isotope's tabulated quadrupole moment Q (Stone, IAEA, INDC(NDS)-0833, 2021). A site's number counts its element's sites in the structure's order."], "caution": "Some of these results are doubtful; see the notes after them.", "values": {"sites": {"Ti": {"Vzz_1e21_V_per_m2": -2.85, "asymmetry": 0.33, "isotope": "49Ti", "quadrupole_coupling_size_MHz": 17.0, "highest_NQR_line_MHz": 3.61}, "Nb": {"Vzz_1e21_V_per_m2": -5.6, "asymmetry": 0.0, "Vzz_axis": "along c", "isotope": "93Nb", "quadrupole_coupling_size_MHz": 43.3, "highest_NQR_line_MHz": 7.22}, "Se1": {"Vzz_1e21_V_per_m2": -4.08, "asymmetry": 0.0}, "Se2": {"Vzz_1e21_V_per_m2": -4.46, "asymmetry": 0.06}}}, "structure": {"cell": {"a": 7.047, "c": 18.947}, "sites": [["Ti", "9d", 0.5, 0, 0.5], ["Nb", "3b", 0, 0, 0.5], ["Se", "6c", 0, 0, 0.2477], ["Se", "18h", 0.1646, 0.8354, 0.084]], "relaxed_in": "r²SCAN+rVV10", "starting_structure": "a calculated one from the Alexandria database"}, "ground_state": {"method": "r²SCAN+rVV10", "program": "dft", "energy_above_hull_meV_per_atom": 25, "magnetic_order": "none"}, "notes_on_the_results": {"notes": ["By Löwdin's projections, Nb's d orbitals hold 3.98 electrons, and dxy + dx²−y² − (dxz + dyz)/2 − dz² is −0.05, with z along the axis of Vzz. These counts move charge from anions to cations, so they compare only between sites with like neighbours, and to about 0.03 electron. A positive imbalance makes Vzz more positive, but uneven p orbitals, which aren't counted, often outweigh it.", "At Ti, Se1 and Se2, a coarser mesh of k-points may change the gradient by up to a quarter, or by 0.04 × 10²¹ V/m² where it is small.", "The remaining notes are on the crystal's structure and ground state.", "The crystal's relaxation began in space group C2/m with 12 atoms in the primitive cell, and ended within 0.03 Å of the higher symmetry of space group R-3m."]}, "run_times": {"this_property": ["r²SCAN+rVV10 single point with electric field gradients, 2 runs (12 atoms): 15 s (336 k-points) and 38 s (9×9×9 k-mesh) on 16 vCPUs (AMD EPYC).", "r²SCAN+rVV10 single point (12 atoms, 336 k-points): 24 s on 16 vCPUs (AMD EPYC).", "Together these used 21 vCPU-minutes."]}}